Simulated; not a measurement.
{"formula": "BaTiSi3O9", "space_group": "P-6c2", "property": "vacancy", "of": {"defect": "Ba vacancy", "charge": 0}, "method": {"name": "r²SCAN supercell, relaxed in a fixed cell", "program": "dft", "known_error": "In 25 pure metals the vacancy's energy was 0.3 eV from the measured one on average and up to 1.1 eV off, and five vacancies other than O's in compounds with a gap were 0.2 to 1.1 eV too low; no alloy or metallic compound was checked, and of magnetic compounds only two oxides, whose O vacancies were 0.3 and 0.9 eV too high."}, "notes": ["It is in a supercell of 84 atoms that repeats every 11.5 Å.", "In the compound the chemical potential of Ba is at most its element's, and wherever it is lower, the vacancy costs less by as much.", "Only the neutral defect was calculated, though in a crystal with a gap a charged one may cost less.", "The remaining notes are on the crystal's structure and ground state.", "In a wide-gap oxide of Ti, V, Nb, Ta, Mo or W, the gap in r²SCAN is typically 0 to 15% below the measured edge of absorption, by our tests."], "caution": "Some of these results are doubtful; see the notes after them.", "structure": {"cell": {"a": 6.653, "c": 9.797}, "sites": [["Ba", "2a", 0, 0, 0], ["Ti", "2c", "1/3", "2/3", 0], ["Si", "6k", 0.448, 0.0443, 0.25], ["O", "6k", 0.4123, 0.2722, 0.25], ["O", "12l", 0.0969, 0.4211, 0.1131]], "relaxed_in": "r²SCAN", "starting_structure": "a measured one from the Crystallography Open Database"}, "values": {"formation_energy_with_its_atom_put_in_its_element_eV": 11.37, "the_same_with_no_atom_moved_eV": 12.22, "element_as": "bcc Ba (space group Im-3m)", "change_of_net_moment_muB": null}, "ground_state": {"method": "r²SCAN", "program": "dft", "energy_above_hull_meV_per_atom": 0, "magnetic_order": "none"}, "notes_on_the_results": {"notes": ["Relaxing moves the nearest atoms: 6 O by 0.11 Å outwards.", "It has no moment. A state with 2.0 μB lies 0.04 eV lower in this cell. It was set aside, since it lies higher once each has its estimated correction for band filling. That estimate is rough for such a vacancy, so its moment is unsure. The crystal's gap in r²SCAN is 3.69 eV, and the vacancy leaves 2.0 holes in the valence band or near it. Electrons or holes crowd the band of so small a cell, and an estimate of that, 0.16 eV, has been taken off the energy. Even so, the vacancy's energy can lie 0.5 eV from a lone one's.", "Many real oxides, nitrides and halides trap a hole on one or two anions beside a cation's vacancy, and a functional without exact exchange tends to spread it. So such a vacancy's empty levels may lie much deeper in the gap, and nothing here shows that it is a shallow acceptor.", "A learned potential (PET-OMat) gave DFT its first guess, and found no other low minimum by pushing the atoms around this vacancy. Four further starting structures for DFT had a new bond between two of the vacancy's anions. Those gave no clearly lower form."]}, "run_times": {"this_property": ["The learned potential PET-OMat, relaxations of a supercell with a vacancy (83 atoms, 1 defect position): 2.2 min on 16 vCPUs (AMD EPYC).", "r²SCAN relaxation in a fixed cell, 11 runs (9 k-points): from 13 s (84 atoms, 6 steps) to 1.8 min (83 atoms, spin-polarised, 7 steps) on 16 vCPUs, summing to 9.8 min.", "r²SCAN single point, 12 runs (83 atoms): from 10 s (16 k-points) to 47 s (9 k-points, spin-polarised) on 16 vCPUs, summing to 5.4 min.", "r²SCAN single point, 2 runs (28 atoms): 19 s (3×3×3 k-mesh) and 25 s (48 k-points) on 4 vCPUs (Intel Xeon).", "Together these used 4.7 vCPU-hours.", "Its runs, timed or not, include those on the perfect crystal, but not any shared ones behind its element's energy."]}}